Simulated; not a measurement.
{"material": "amorphous SiO₂/largely crystalline HfO₂ with an oxide layer of 75% Sc and 25% Ag", "family": "dipole layers between amorphous silica and largely crystalline hafnia", "design": {"dopant": "Sc", "codopant": "Ag", "share": 25}, "added_cations_1e14_per_cm2": {"Ag": 1.81, "Sc": 5.44}, "method": "Learned potentials made this structure. NEP89 quenched the two films, and PET-MAD relaxed them, and then, with every mass set to 25 u, melted the middle of the stack at 5000 K, held it at 3200 K for 4.5 ps, cooled it to 1400 K in 9 ps and then to 100 K, and relaxed it. r²SCAN at 500 eV (PAW, Γ point, dipole correction) then relaxed it for up to 12 steps, towards 0.12 eV/Å. Atoms tagged 0 stayed where the potentials put them, and those tagged 2 moved as one body. The undoped stacks' and crystalline oxides' values were calculated beforehand in the DFT code, with the same PAW files. A threshold shift is the vacuum step of a blank, which is the same stack with a layer of HfO₂, less this stack's.", "check_against_measurements": "This method missed its check: for six elements, differences between mean shifts were 0.32 V off, where 0.25 was allowed and predicting no change gives 0.44. That supports a large change's direction, and not its size. The other quantities are unchecked. No measured shift was compared for Ag. Measured with Sc alone, in other stacks: −0.05 V for a whole film of its oxide, with fixed charge taken out (Adachi et al., ECS Transactions 11(4), 157, 2007).", "limits": "There is no silicon channel, gate metal or fixed charge, and the layer was put at the interface by hand. The potentials have no explicit long-range electrostatics. PET-MAD's energies favour large dipoles more than r²SCAN's do, so it probably exaggerates differences between layers. The slab's free faces can set its gap. The melt's height is fixed by an assumed volume for each oxide, which the added thickness mostly repeats.", "note": "This is one small glass. Its step scatters from glass to glass by 0.6 to 1.2 V, depending on the layer, so only the mean of many is a prediction. A state's shares are as the DFT code divides it among the atoms, and another division would give other shares.", "zero_of_the_shifts": "The blank only adds HfO₂ to HfO₂, which should shift nothing, yet its vacuum step lies 0.26 ± 0.05 V from that of the stack with no layer, for an unknown cause. So the zero of these shifts is unsure by about that much, and those from the blank were mostly more negative than the measured ones.", "threshold_shift_of_all_cells_V": {"mean": -0.388, "standard_error": 0.074, "cells": 125, "mean_from_the_stack_with_no_layer": -0.122}, "r2SCAN": {"vacuum_step_hafnia_less_silica_eV": -1.564, "slab_gap_eV": 3.44, "highest_filled_state_shares": {"O": 0.43, "Si": 0.0, "Hf": 0.03, "Sc": 0.01, "Ag": 0.54}, "lowest_empty_state_shares": {"O": 0.44, "Si": 0.02, "Hf": 0.07, "Sc": 0.09, "Ag": 0.39}, "threshold_shift_V": 0.68, "largest_force_left_eV_per_angstrom": 0.116, "dopants": {"Ag": {"effective_coordination_number": 2.57, "oxygen_bond_angstrom": 2.192, "share_of_its_oxygens_on_Si": 0.2, "share_of_its_oxygens_on_Hf": 0.6}, "Sc": {"effective_coordination_number": 4.74, "oxygen_bond_angstrom": 2.071, "share_of_its_oxygens_on_Si": 0.31, "share_of_its_oxygens_on_Hf": 0.62}}, "Si_O_Si_bridges": 44, "oxygens_on_one_Si": 8, "O_O_bonds": 0}, "structure_from_the_learned_potentials": {"cell_angstrom": [10.5, 10.5, 29.0], "elements": "O Si O O O O Si O O O Si O O Si O O Si Si Si O O Si O O O Si Si O Si O O O Si O O Si Si O O Si O Si O Si O O O O Si Si O O Si O O Si O O Si O O O O O O O Si O O O Si O O O Hf O O O O O Hf O O Hf O O Hf O O O Hf O O O Hf O O O Hf O Hf O O O O O O O O O O O Hf O O Hf Hf Hf O O Hf O O Hf Hf Hf Hf Hf Hf Hf O O O Hf Hf Hf O O O O O O Hf O O O Sc Sc O O Sc O Sc Sc O O Sc O O O Ag Ag", "tags": "010010001011001101110100101100110100100110001000000100100001011101101111112212221112112212212112212111222112122222112122222121222111111121111212111111111111111111", "positions_angstrom": [[7.891, 5.193, 6.587], [9.303, 1.814, 10.566], [6.822, 0.282, 8.317], [1.609, 0.13, 8.267], [1.646, 1.462, 10.594], [0.536, 1.276, 6.146], [8.693, 3.921, 7.251], [8.406, 7.182, 8.288], [4.578, 8.84, 12.323], [0.491, 7.145, 8.181], [8.955, 4.644, 10.359], [7.775, 1.865, 10.11], [2.058, 3.404, 5.637], [9.74, 7.282, 9.227], [9.789, 6.045, 10.327], [7.192, 9.216, 10.293], [4.563, 2.6, 8.526], [3.248, 7.812, 11.988], [3.654, 3.872, 11.053], [7.469, 4.812, 10.904], [5.439, 8.671, 8.02], [8.598, 9.379, 11.141], [3.94, 5.146, 5.498], [1.858, 6.798, 5.908], [3.01, 5.034, 10.108], [4.308, 0.776, 6.197], [6.073, 5.57, 11.226], [2.032, 8.557, 12.79], [6.03, 9.64, 9.171], [7.02, 7.79, 6.114], [6.035, 0.547, 12.401], [3.412, 0.669, 12.266], [7.302, 1.797, 8.583], [9.686, 8.62, 10.165], [4.41, 7.724, 5.752], [0.564, 7.515, 6.584], [6.496, 0.819, 13.963], [9.622, 7.086, 5.956], [4.414, 2.258, 5.448], [2.123, 1.643, 12.13], [9.658, 3.326, 11.114], [1.221, 1.483, 9.07], [6.127, 2.892, 8.623], [3.434, 6.524, 6.234], [5.042, 4.369, 11.744], [3.928, 3.719, 7.571], [5.436, 10.142, 5.84], [4.317, 1.161, 7.789], [8.194, 6.815, 6.708], [3.628, 3.622, 5.982], [8.135, 2.38, 7.299], [3.505, 6.39, 12.64], [0.884, 2.815, 6.566], [3.536, 6.479, 7.844], [10.095, 1.471, 9.208], [1.424, 10.497, 6.646], [8.848, 4.271, 8.812], [2.868, 0.084, 5.909], [5.616, 8.594, 6.403], [6.424, 6.676, 12.302], [0.703, 9.109, 6.327], [8.481, 9.012, 12.713], [2.671, 3.208, 12.194], [4.855, 10.242, 10.13], [10.112, 3.799, 6.478], [3.955, 2.639, 10.012], [3.752, 6.356, 9.475], [1.507, 2.741, 8.082], [5.34, 6.177, 9.864], [9.879, 0.919, 15.638], [4.714, 10.393, 11.743], [3.166, 7.639, 10.347], [6.728, 8.532, 19.575], [1.388, 6.2, 17.812], [10.126, 0.603, 22.022], [8.378, 9.987, 21.735], [10.056, 0.783, 19.969], [6.626, 9.665, 23.547], [8.377, 7.263, 21.543], [8.374, 2.014, 21.536], [8.421, 1.959, 19.476], [3.147, 1.554, 16.584], [3.761, 4.375, 15.991], [4.875, 8.518, 23.124], [10.138, 6.142, 19.893], [9.936, 3.2, 19.216], [1.375, 8.519, 23.128], [1.374, 4.741, 21.738], [1.785, 3.627, 18.417], [4.875, 9.988, 21.733], [8.375, 3.265, 23.122], [5.253, 1.07, 17.738], [8.376, 4.738, 21.736], [5.295, 7.13, 14.86], [8.46, 7.456, 19.223], [3.126, 1.972, 23.492], [3.13, 7.224, 23.5], [8.36, 0.993, 17.668], [6.625, 5.852, 22.027], [6.861, 3.31, 19.473], [4.79, 2.63, 16.301], [8.002, 1.509, 14.028], [4.873, 4.74, 21.736], [6.622, 7.224, 23.495], [6.624, 1.973, 23.49], [3.156, 6.087, 19.816], [2.13, 6.482, 15.049], [4.872, 7.265, 21.54], [8.252, 8.817, 17.535], [4.873, 2.014, 21.536], [10.122, 1.971, 23.495], [1.375, 9.989, 21.735], [3.125, 0.603, 22.021], [1.372, 7.267, 21.546], [8.339, 5.839, 17.969], [5.104, 2.082, 19.484], [8.377, 8.517, 23.126], [1.693, 8.354, 14.76], [3.124, 9.665, 23.548], [1.372, 2.016, 21.538], [4.874, 3.265, 23.122], [10.127, 9.664, 23.551], [10.123, 7.222, 23.504], [1.372, 7.43, 19.437], [10.125, 5.855, 22.03], [1.206, 1.895, 19.317], [1.374, 3.267, 23.124], [6.627, 0.602, 22.02], [3.124, 5.855, 22.028], [9.91, 9.954, 17.14], [1.148, 0.388, 17.947], [0.936, 1.256, 13.166], [3.184, 1.145, 19.687], [6.532, 4.885, 18.205], [4.875, 7.599, 19.338], [3.109, 5.06, 17.91], [6.624, 4.413, 23.55], [6.556, 6.064, 19.9], [2.911, 8.697, 19.204], [6.659, 0.75, 19.898], [2.74, 9.307, 16.056], [10.124, 4.412, 23.552], [3.293, 10.289, 17.665], [3.123, 4.413, 23.552], [6.765, 3.46, 16.671], [5.472, 1.879, 14.635], [10.281, 4.825, 18.139], [9.613, 0.171, 13.751], [4.936, 9.044, 17.863], [4.591, 3.652, 18.367], [6.683, 9.95, 18.11], [6.555, 9.896, 14.704], [8.496, 2.397, 15.974], [4.001, 5.842, 14.461], [10.399, 9.006, 15.32], [10.316, 8.534, 18.814], [6.321, 8.152, 13.609], [9.797, 3.816, 16.38], [9.304, 0.437, 11.486], [4.938, 6.19, 17.86], [1.45, 1.994, 15.338], [0.756, 4.912, 15.341]]}, "structure_after_r2SCAN": {"cell_angstrom": [10.5, 10.5, 29.0], "elements": "O Si O O O O Si O O O Si O O Si O O Si Si Si O O Si O O O Si Si O Si O O O Si O O Si Si O O Si O Si O Si O O O O Si Si O O Si O O Si O O Si O O O O O O O Si O O O Si O O O Hf O O O O O Hf O O Hf O O Hf O O O Hf O O O Hf O O O Hf O Hf O O O O O O O O O O O Hf O O Hf Hf Hf O O Hf O O Hf Hf Hf Hf Hf Hf Hf O O O Hf Hf Hf O O O O O O Hf O O O Sc Sc O O Sc O Sc Sc O O Sc O O O Ag Ag", "tags": "010010001011001101110100101100110100100110001000000100100001011101101111112212221112112212212112212111222112122222112122222121222111111121111212111111111111111111", "positions_angstrom": [[7.891, 5.193, 6.587], [9.294, 1.815, 10.573], [6.822, 0.282, 8.317], [1.609, 0.13, 8.267], [1.746, 1.445, 10.55], [0.536, 1.276, 6.146], [8.693, 3.921, 7.251], [8.406, 7.182, 8.288], [4.547, 8.838, 12.243], [0.491, 7.145, 8.181], [8.956, 4.638, 10.357], [7.771, 1.872, 10.111], [2.058, 3.404, 5.637], [9.74, 7.282, 9.227], [9.775, 6.05, 10.335], [7.185, 9.177, 10.264], [4.563, 2.6, 8.526], [3.233, 7.855, 11.819], [3.659, 3.906, 11.044], [7.465, 4.774, 10.906], [5.439, 8.671, 8.02], [8.588, 9.361, 11.1], [3.94, 5.146, 5.498], [1.858, 6.798, 5.908], [3.004, 5.047, 10.089], [4.308, 0.776, 6.197], [6.085, 5.57, 11.185], [1.98, 8.585, 12.559], [6.03, 9.64, 9.171], [7.02, 7.79, 6.114], [6.167, 0.354, 12.293], [3.531, 0.749, 12.265], [7.302, 1.797, 8.583], [9.693, 8.628, 10.136], [4.41, 7.724, 5.752], [0.564, 7.515, 6.584], [6.603, 0.764, 13.825], [9.622, 7.086, 5.956], [4.414, 2.258, 5.448], [2.193, 1.648, 12.082], [9.655, 3.324, 11.126], [1.221, 1.483, 9.07], [6.127, 2.892, 8.623], [3.434, 6.524, 6.234], [5.029, 4.418, 11.792], [3.928, 3.719, 7.571], [5.436, 10.142, 5.84], [4.317, 1.161, 7.789], [8.194, 6.815, 6.708], [3.628, 3.622, 5.982], [8.135, 2.38, 7.299], [3.497, 6.427, 12.428], [0.884, 2.815, 6.566], [3.536, 6.479, 7.844], [10.104, 1.492, 9.225], [1.424, 10.497, 6.646], [8.848, 4.271, 8.812], [2.868, 0.084, 5.909], [5.616, 8.594, 6.403], [6.444, 6.72, 12.2], [0.703, 9.109, 6.327], [8.488, 8.971, 12.662], [2.671, 3.236, 12.173], [4.844, 10.267, 10.088], [10.112, 3.799, 6.478], [4.004, 2.675, 10.028], [3.766, 6.346, 9.44], [1.507, 2.741, 8.082], [5.35, 6.118, 9.814], [10.034, 0.883, 15.428], [4.748, 10.382, 11.698], [3.202, 7.697, 10.19], [6.845, 8.438, 19.178], [1.517, 6.129, 17.439], [10.267, 0.498, 21.632], [8.52, 9.882, 21.345], [10.185, 0.683, 19.571], [6.768, 9.56, 23.157], [8.518, 7.159, 21.153], [8.515, 1.909, 21.146], [8.542, 1.862, 19.108], [3.28, 1.472, 16.236], [3.884, 4.316, 15.653], [5.016, 8.413, 22.734], [10.276, 6.028, 19.507], [10.057, 3.077, 18.753], [1.516, 8.414, 22.738], [1.516, 4.636, 21.348], [1.925, 3.543, 18.057], [5.016, 9.883, 21.342], [8.516, 3.16, 22.732], [5.398, 0.998, 17.362], [8.517, 4.634, 21.345], [5.358, 7.092, 14.688], [8.572, 7.35, 18.852], [3.268, 1.867, 23.101], [3.271, 7.119, 23.11], [8.449, 0.874, 17.328], [6.767, 5.748, 21.636], [7.0, 3.215, 19.095], [4.894, 2.577, 15.972], [8.113, 1.409, 13.845], [5.014, 4.635, 21.346], [6.763, 7.12, 23.105], [6.766, 1.868, 23.099], [3.285, 5.987, 19.446], [2.266, 6.412, 14.788], [5.013, 7.16, 21.15], [8.397, 8.698, 17.19], [5.014, 1.909, 21.145], [10.263, 1.866, 23.104], [1.516, 9.884, 21.345], [3.266, 0.498, 21.63], [1.513, 7.162, 21.155], [8.467, 5.743, 17.584], [5.252, 1.987, 19.104], [8.518, 8.412, 22.736], [1.746, 8.257, 14.518], [3.265, 9.56, 23.158], [1.513, 1.911, 21.148], [5.015, 3.16, 22.731], [10.268, 9.559, 23.161], [10.264, 7.117, 23.114], [1.499, 7.341, 19.065], [10.266, 5.75, 21.639], [1.344, 1.808, 18.945], [1.515, 3.162, 22.734], [6.768, 0.497, 21.63], [3.265, 5.75, 21.638], [10.023, 9.892, 16.894], [1.315, 0.284, 17.617], [0.994, 1.207, 13.055], [3.327, 1.054, 19.313], [6.662, 4.801, 17.842], [5.002, 7.518, 18.96], [3.233, 4.99, 17.548], [6.766, 4.308, 23.159], [6.723, 5.974, 19.527], [3.044, 8.597, 18.846], [6.793, 0.644, 19.515], [2.853, 9.227, 15.721], [10.266, 4.307, 23.161], [3.425, 10.213, 17.316], [3.264, 4.308, 23.161], [6.89, 3.38, 16.328], [5.569, 1.913, 14.278], [10.416, 4.748, 17.741], [9.766, 0.084, 13.61], [5.049, 8.956, 17.493], [4.715, 3.575, 18.024], [6.801, 9.854, 17.667], [6.575, 9.923, 14.714], [8.614, 2.351, 15.675], [4.139, 5.769, 14.156], [10.469, 8.946, 15.078], [10.44, 8.456, 18.513], [6.356, 8.192, 13.515], [9.921, 3.784, 15.965], [9.308, 0.403, 11.43], [5.076, 6.105, 17.504], [1.505, 2.133, 15.197], [0.828, 4.899, 14.906]]}, "run_times": ["melt and quench of 2 cells with the learned potential PET-MAD, 64 runs (162 atoms): 1,986 to 4,595 s each on 4 vCPUs (AMD EPYC, Intel Xeon).", "r²SCAN relaxation, 125 runs (162 atoms): 136 to 668 s each on 16 vCPUs (AMD EPYC, Intel Xeon).", "HSE06 single point, 4 runs (162 atoms): 524 to 683 s each on 16 vCPUs (AMD EPYC)."]}